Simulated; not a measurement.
{"fragment": "AlH(CH3)2", "formula": "AlC2H7", "covered_by": "(Cp)*, 6 in the cell, or 3.0 a nm²", "abbreviations": {"Cp": "cyclopentadienyl, C5H5"}, "face": "Al₃Sc(111)", "about": "Part of a network of reactions for the thermal atomic layer deposition of Al3Sc on itself. The slab was cut from the crystal at rev-vdW-DF2's lattice (a = 4.094 Å), and is 7.3 Å thick, with its lowest 50% of atoms held and Al and Sc outermost. In rev-vdW-DF2 it had the lowest surface energy of 9 endings of 5 low-index faces that aren't polar, each in its smallest cell, at chemical potentials midway between those of the film's equilibria with its two neighbouring solids. In rev-vdW-DF2's tests of this slab with Cl, CO and an adatom, a finer k-mesh than the energies' moved an energy of adsorption by up to 0.03 eV (2.3%), a wider cell (where the site was the same) by 0.04 eV (2.8%), and more held layers by 0.11 eV (7.6%), where the percentages are of those energies' mean size.", "method": "Plane-wave PAW DFT in our DFT code. rev-vdW-DF2 made the structures and vibrations, from starts that learned potentials proposed, and r²SCAN+rVV10, optB88-vdW and RPBE are single points on those structures. optB88-vdW is close kin to rev-vdW-DF2, so their agreement shows little. RPBE has no dispersion, so it binds large fragments too weakly, to the slab and to each other. A star marks what is adsorbed. Energies are electronic, with no zero-point energy unless they say so. PET-MAD ran with D3 dispersion. The slab is Al84Sc28, with its lowest 56 atoms held, in a cell of 2.03 nm² by 27.5 Å, with a dipole correction. Its k-mesh is 2×2 shifted for structures and 2×2 shifted for energies, which are extrapolated from a Gaussian smearing of 0.2 eV. Each energy had a search for lower electronic states. rev-vdW-DF2's also tested for a magnet, and the other methods have spin only where it found one. In a bond or a structure the slab's atoms are marked (s) and the layer's (l), and z is from the slab's highest atom under the layer alone. Atoms count as bonded within 1.22 times the sum of their covalent radii plus 0.1 Å, and hollows of different stacking aren't told apart. Wavenumbers are with the slab held still, so by the reduced mass the stretch of a bond to one of its atoms is too low, by up to about half where that atom is much the lighter. The layer is held still too, so the stretch of a heavy atom's bond to one of its light atoms can be several times too low. The layer's copies are spectators, and whatever the equation names is added to them. Every structure has that same count, which stay whole on the slab but are arranged anew, and its energy is taken against the layer alone, as its own search arranged it, which needn't be the lowest way. What is added can squeeze the spectators into the rest of a small cell, which can cost more than on a wide face at this coverage. Only a metal atom that is added, bare or in a complex, may bond to spectators, and not if one of its ligands is their like. Any other bond to one counts as another species, and so as another step. Whether such a layer would form, or last at a process's temperature, isn't tested here.", "the_layer_alone_in_rev-vdW-DF2": {"copies_by_their_bonds": {"C to 1 Sc (×5)": 6}, "it_rebuilds_the_face": "It moves atoms of the slab by up to about 1.3 Å."}, "known_errors": ["Against 9 binding energies of H, O and small molecules on Ru, Rh and Ir, derived from measurements, the mean absolute error was 0.33 eV (29% of the mean size) in rev-vdW-DF2, 0.49 (43%) in r²SCAN+rVV10, 0.33 (29%) in optB88-vdW and 0.29 (25%) in RPBE. In rev-vdW-DF2, all of them were too strong. RPBE's error is mostly that of NH₃ and two alkanes, which it binds too weakly or not at all. In rev-vdW-DF2, 7 differences between them of over 0.2 eV (0.61 on average) were 25% off, and 100% had the right sign. So rev-vdW-DF2 missed our pass mark (0.2 eV and 25%, with differences under 50% off and 85% right in sign). Trends between faces are barely tested. No measured case had a halogen, a precursor or a large ligand, or was on Mo or a compound.", "In all 26 whole reactions that were checked against tabulated enthalpies (of metal halides, carbonyls and RuO₄), all four methods put the way from the gaseous precursor to the film too far uphill, by a mean 1.6 to 1.9 eV a molecule (47% to 57% of the mean size). Their spread doesn't show this error, and how it's shared among the steps is unknown.", "That check is of clean faces. Among spectators only two values were checked, water's binding among O on Ru and CO's barrier to burning among O on Rh (with 0.44 of a layer, against the measured 0.5), and the mean absolute error was 0.18 eV (20% of the mean size) in rev-vdW-DF2, 0.33 (37%) in r²SCAN+rVV10, 0.18 (21%) in optB88-vdW and 0.27 (30%) in RPBE. These are too few for a pass.", "A lower arrangement may exist. A fragment that is no step's reactant has seldom had such a start.", "Of 161 random states and tops on covered faces, a search twice as long from another seed found one lower by over 0.1 eV for 29 (18%), by 1.12 eV at most, and only a higher one for 25. It found one for 1 of the 2 that had none.", "In 14 random cases with no spin in the narrower cells, VASP's r²SCAN+rVV10 gave the saddles' heights over their two ends within 0.008 eV of this program's on average (1.0% of their mean size), and 0.04 eV at worst."], "search": "The learned potential PET-MAD relaxed 112 starts, and then 64 changes to the lowest. The starts brought the free molecule down onto the layer or into a hole in it, or took its poses from the clean face, so a lower form may lie behind a barrier. Some were set aside, as it bonded to a spectator (1 start). Another learned potential relaxed the lowest again. DFT relaxed 5 of the proposed structures.", "reaction": "AlH(CH3)2(g) → AlH(CH3)2*", "its_energy_eV": {"covered": {"rev-vdW-DF2": -1.28, "r²SCAN+rVV10": -1.38, "optB88-vdW": -1.42, "RPBE": -0.3, "range": "1.12 eV, 102% of their mean size (0.14 eV without RPBE)", "signs": "agree"}, "clean": {"rev-vdW-DF2": -1.62, "r²SCAN+rVV10": -1.81, "optB88-vdW": -1.59, "RPBE": -0.89}}, "rise_from_the_clean_face_eV": {"rev-vdW-DF2": 0.34, "r²SCAN+rVV10": 0.43, "optB88-vdW": 0.18, "RPBE": 0.59, "range": "0.41 eV, 106% of their mean size (0.25 eV without RPBE)", "signs": "agree"}, "entrance": "PET-MAD pressed the molecule through the layer onto the slab and lifted it off in several ways, and DFT relaxed only the highest point of the lowest one or two, with the height of its centre held and springs that keep its bonds from stretching far, which can raise it. A point whose layer then moved by over 0.8 Å is passed over, so the easiest way in may be lower. It lay 4.8 Å from the slab, and at -0.46 eV against the free molecule in rev-vdW-DF2. So no clear barrier over the gas was seen, but the potential may hide one further in. The layer moved by up to 0.6 Å in that relaxation, so a point further in may lie higher.", "in_rev-vdW-DF2": {"bonded": "Al to 1 Al and 1 Sc; H to 1 Sc", "bonded_on_the_clean_face": "Al to 2 Al and 1 Sc; C to 1 Sc; H to 1 Al and 1 Sc", "bonds_to_the_slab_Å": {"Al1–Sc(s)": [2.94], "Al1–Al(s)": [3.05], "H10–Sc(s)": [1.97]}, "own_bonds_Å": {"Al1–C2": 1.99, "Al1–C6": 1.99, "Al1–H10": 1.68}, "bader_charge_e": -0.35, "bader_charges_e": {"Al1": 1.92, "C2": -0.69, "C6": -0.69}, "work_function_eV": {"the_layer_alone": 4.02, "with_it": 4.22}, "wavenumbers_cm-1": "71 97 104 117 141 172 195 209 244 464 544 556 613 631 649 702 1058 1149 1164 1393 1403 1407 1417 1547 2901 2918 2978 2981 3029 3053", "to_the_nearest_spectators_Å": ["H3–H(l) 2.11", "H9–H(l) 2.23", "H7–H(l) 2.84"], "structure_Å": "Al1 0.00 0.00 1.47; C2 -0.69 -1.59 2.44; H3 -0.86 -2.46 1.79; H4 -1.59 -1.42 3.06; H5 0.12 -1.86 3.15; C6 0.35 1.46 2.78; H7 1.42 1.43 3.06; H8 -0.22 1.26 3.70; H9 0.13 2.48 2.46; H10 1.39 -0.48 0.65; Sc(s) 0.98 -0.40 -1.27; Al(s) -1.24 1.46 -0.91; H(l) -1.45 -4.47 1.62; H(l) 2.02 2.98 1.38; H(l) 3.91 2.14 1.89"}, "notes": ["Some of the clean face's values are from a cell of another width."], "doubts": ["Some of these results are doubtful; see the notes after them."], "notes_on_the_results": {"doubts": ["AlH(CH3)2*, with the layer, moves an atom of the slab by about 1.39 Å, so it doesn't simply lie on the face as that was cut.", "In rev-vdW-DF2 1 of 6 starts of AlH(CH3)2* on the clean face didn't stay as they were. The lowest of those became Al(CH3)2* + H*, 0.02 eV below the given state, which may be short-lived."]}, "run_times": ["a search for a fragment's layers with the learned potential PET-MAD (192 atoms): 4,096 s on 16 vCPUs (AMD EPYC).", "anneals by molecular dynamics, and relaxations with a learned potential, and not DFT (172 atoms): 144 s on one shared H100.", "relaxations with a learned potential, and not DFT, 2 runs (172 to 182 atoms): 1 to 4 s each on one shared H100.", "rev-vdW-DF2 relaxation of a slab in our DFT code, 10 runs (172 to 182 atoms): 210 to 1,808 s each on 16 vCPUs (AMD EPYC, Intel Xeon).", "rev-vdW-DF2 single point on a slab in our DFT code, with a search for lower electronic states, 6 runs (172 to 182 atoms): 137 to 325 s each on 16 vCPUs (AMD EPYC, Intel Xeon).", "a search for a fragment's poses with the learned potential PET-MAD (122 atoms): 1,360 s on 16 vCPUs (AMD EPYC).", "a search for a fragment's poses among spectators with the learned potential PET-MAD (182 atoms): 3,232 s on 16 vCPUs (Intel Xeon).", "r²SCAN+rVV10 single point on a slab in our DFT code, with a search for lower electronic states, 3 runs (172 to 182 atoms): 127 to 431 s each on 16 vCPUs (AMD EPYC, Intel Xeon).", "optB88-vdW single point on a slab in our DFT code, with a search for lower electronic states, 3 runs (172 to 182 atoms): 63 to 90 s each on 16 vCPUs (AMD EPYC, Intel Xeon).", "RPBE single point on a slab in our DFT code, with a search for lower electronic states, 3 runs (172 to 182 atoms): 30 to 66 s each on 16 vCPUs (AMD EPYC, Intel Xeon).", "rev-vdW-DF2 force constants of an adsorbate by finite differences in our DFT code, 2 runs (182 atoms): 845 to 929 s each on 16 vCPUs (AMD EPYC).", "rev-vdW-DF2 relaxation with a molecule's height held in our DFT code, with the learned potential PET-MAD choosing the steps, 2 runs (182 atoms): 350 to 604 s each on 16 vCPUs (Intel Xeon)."]}